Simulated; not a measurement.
{"formula": "Ge5Si11", "space_group": "P1", "property": "vacancy", "of": {"defect": "Si vacancy", "site": ["Si", "1a", 0.3711, 0.2931, 0.8656], "ends_as": "Ge on Si's site beside a vacancy of Ge", "charge": 0}, "method": {"name": "r²SCAN supercell, relaxed in a fixed cell", "program": "dft", "known_error": "In 25 pure metals the vacancy's energy was 0.3 eV from the measured one on average and up to 1.1 eV off, and five vacancies other than O's in compounds with a gap were 0.2 to 1.1 eV too low; no alloy or metallic compound was checked, and of magnetic compounds only two oxides, whose O vacancies were 0.3 and 0.9 eV too high."}, "notes": ["It is in a supercell of 64 atoms that repeats every 10.3 Å.", "Only the neutral defect was calculated, though in a crystal with a gap a charged one may cost less.", "An element's sites are numbered in the order in which the structure lists them."], "caution": "Some of these results are doubtful; see the notes after them.", "structure": {"cell": {"a": 6.746, "b": 10.303, "c": 10.304, "alpha": 81.78, "beta": 83.73, "gamma": 70.9}, "sites": [["Ge", "1a", 0, 0, 0], ["Ge", "1a", 0.0012, 0.2508, 0.2502], ["Ge", "1a", 0.0026, 0.8747, 0.3741], ["Ge", "1a", 0.3693, 0.6746, 0.7389], ["Ge", "1a", 0.3714, 0.4253, 0.4812], ["Ge", "1a", 0.3719, 0.0438, 0.6136], ["Ge", "1a", 0.4946, 0.4347, 0.6924], ["Ge", "1a", 0.5025, 0.1852, 0.4356], ["Ge", "1a", 0.8723, 0.7317, 0.5513], ["Ge", "1a", 0.8784, 0.3564, 0.674], ["Si", "1a", 0.0007, 0.6251, 0.1264], ["Si", "1a", 0.0001, 0.375, 0.8794], ["Si", "1a", 0.3711, 0.2931, 0.8656], ["Si", "1a", 0.3738, 0.547, 0.1103], ["Si", "1a", 0.3793, 0.17, 0.2312], ["Si", "1a", 0.3799, 0.7965, 0.3584], ["Si", "1a", 0.379, 0.9192, 0.9876], ["Si", "1a", 0.4967, 0.8105, 0.562], ["Si", "1a", 0.4994, 0.3132, 0.0637], ["Si", "1a", 0.4984, 0.0608, 0.8182], ["Si", "1a", 0.5018, 0.9369, 0.188], ["Si", "1a", 0.502, 0.5654, 0.3093], ["Si", "1a", 0.5016, 0.6868, 0.9424], ["Si", "1a", 0.8707, 0.2367, 0.0467], ["Si", "1a", 0.8692, 0.9836, 0.7971], ["Si", "1a", 0.8729, 0.8577, 0.1716], ["Si", "1a", 0.8732, 0.4874, 0.2966], ["Si", "1a", 0.874, 0.608, 0.9261], ["Si", "1a", 0.878, 0.1089, 0.4239], ["Si", "1a", 0.9922, 0.7503, 0.7564], ["Si", "1a", 0.9958, 0.4991, 0.4983], ["Si", "1a", 0.9956, 0.1209, 0.6269]], "relaxed_in": "r²SCAN", "starting_structure": "a calculated one from the Open Quantum Materials Database"}, "values": {"formation_energy_with_its_atom_put_in_its_element_eV": 3.26, "the_same_with_no_atom_moved_eV": 4.17, "element_as": "Si (space group Fd-3m)", "change_of_net_moment_muB": 0.0}, "ground_state": {"method": "r²SCAN", "program": "dft", "energy_above_hull_meV_per_atom": 7, "magnetic_order": "none"}, "notes_on_the_results": {"notes": ["Of the sites that DFT relaxed, the cheapest is Si3.", "Relaxing moves the nearest atoms: 3 Si by between 0.13 Å inwards and 0.05 Å outwards; 1 Ge by 2.06 Å inwards. One Ge atom moves into the empty site and leaves its own, so the defect is an antisite beside a vacancy of Ge. The distances that shorten by 0.4 Å or more, to under 3.6 Å, are 3 Ge–Si from 3.86 to 2.45 Å and 1 Ge–Ge from 3.95 to 3.22 Å.", "The crystal's gap in r²SCAN is 0.74 eV, and the vacancy leaves 4.0 empty states in it, about 0.4 eV above the valence band (from −0.3 to 0.7 eV in this cell).", "A learned potential (PET-OMat) gave DFT its first guesses, and found no other low minimum by pushing the atoms around this vacancy. Also relaxed: Si8, 0.04 eV higher (its largest move is Ge's 0.39 Å and its shortest new contact is Ge–Ge at 3.09 Å); Si21, 0.11 eV higher (its largest move is Ge's 0.43 Å and its shortest new contact is Ge–Si at 3.09 Å); Si19, 0.15 eV higher (its largest move is Ge's 0.43 Å and its shortest new contact is Ge–Si at 3.06 Å); Si12 from its first guess, 0.17 eV higher; Si5, 0.31 eV higher; Si22, 0.33 eV higher; Si20 from the undistorted crystal, 0.39 eV higher; Si20 from its first guess, 0.41 eV higher; Si14, 0.42 eV higher; Si16, 0.43 eV higher; Si7, 0.51 eV higher; Si3 from the undistorted crystal, 0.53 eV higher; and 12 more.", "The crystal lies above a mixture that has elemental Si, so Si's chemical potential in it may be above the element's, which would raise the energy by as much.", "The remaining notes are on the crystal's structure and ground state.", "At its size, the gap in r²SCAN is typically 20 to 40% too narrow, by our tests, and can be under half the real one."]}, "run_times": {"this_property": ["The learned potential PET-OMat, relaxations of a supercell with a vacancy (63 atoms, 22 defect positions): 3.8 min on 16 vCPUs (Intel Xeon).", "r²SCAN relaxation in a fixed cell, 47 runs (12 k-points): from 33 s (63 atoms, 7 steps) to 2.6 min (63 atoms, spin-polarised, 9 steps) on 16 vCPUs, summing to 50 min.", "r²SCAN single point, 118 runs: from 12 s (32 atoms, 24 k-points) to 2.0 min (63 atoms, 12 k-points, spin-polarised) on 16 vCPUs, summing to 1.9 h.", "Together these used 45 vCPU-hours.", "Its runs, timed or not, include those on the perfect crystal, but not any shared ones behind its element's energy."]}}